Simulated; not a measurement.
{"formula": "TiRhGa5", "space_group": "P4/mmm", "property": "electric field gradients and quadrupole couplings", "method": {"name": "r²SCAN", "program": "dft", "known_error": "In our tests on 74 crystals, 83 quadrupole couplings of various elements lay typically 10% from the measured ones, and within 25% four times in five, though small ones can be far off."}, "notes": ["The gradients are for atoms at rest. Vzz is the tensor's principal value of largest size. A coupling is the size of eQVzz/h, for the isotope's tabulated quadrupole moment Q (Stone, IAEA, INDC(NDS)-0833, 2021). A site's number counts its element's sites in the structure's order."], "caution": "Some of these results are doubtful; see the notes after them.", "structure": {"cell": {"a": 4.132, "c": 6.538}, "sites": [["Ti", "1a", 0, 0, 0], ["Rh", "1b", 0, 0, 0.5], ["Ga", "1c", 0.5, 0.5, 0], ["Ga", "4i", 0, 0.5, 0.286]], "relaxed_in": "r²SCAN", "starting_structure": "a calculated one from the Alexandria database"}, "values": {"sites": {"Ti": {"Vzz_1e21_V_per_m2": -2.32, "asymmetry": 0.0, "isotope": "49Ti", "quadrupole_coupling_size_MHz": 13.8, "highest_NQR_line_MHz": 2.96}, "Rh": {"Vzz_1e21_V_per_m2": 0.79, "asymmetry": 0.0}, "Ga1": {"Vzz_1e21_V_per_m2": 2.61, "asymmetry": 0.0, "Vzz_axis": "along c", "isotope": "69Ga", "quadrupole_coupling_size_MHz": 10.8, "highest_NQR_line_MHz": 5.4}, "Ga2": {"Vzz_1e21_V_per_m2": 11.0, "asymmetry": 0.58, "Vzz_axis": "at right angles to c", "isotope": "69Ga", "quadrupole_coupling_size_MHz": 45.7, "highest_NQR_line_MHz": 24.1}}}, "ground_state": {"method": "r²SCAN", "program": "dft", "energy_above_hull_meV_per_atom": 19, "magnetic_order": "none"}, "notes_on_the_results": {"notes": ["By Löwdin's projections, Ga1's p orbital along the axis of Vzz holds 0.70 electrons, and the two across it 0.78 each on average; Ga2's p orbital along the axis of Vzz holds 0.56 electrons, and the two across it 0.77 each on average. These counts move charge from anions to cations, so they compare only between sites with like neighbours, and to about 0.03 electron. In our tests such counts followed large changes of a gradient, but not always those of about 10%.", "At Ti and Rh, a coarser mesh of k-points may change the gradient by up to a quarter, or by 0.04 × 10²¹ V/m² where it is small."]}, "run_times": {"this_property": ["r²SCAN single point with electric field gradients (7 atoms, 3,528 k-points): 13 s on 16 vCPUs (AMD EPYC).", "r²SCAN single point with electric field gradients (7 atoms, 1,690 k-points): 19 s on 4 vCPUs (AMD EPYC).", "r²SCAN single point (7 atoms, 810 k-points): 16 s on 4 vCPUs (AMD EPYC).", "Together these used 5.8 vCPU-minutes."]}}